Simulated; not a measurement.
{"formula": "Li2Mg3Pt2Ga", "space_group": "P-4m2", "property": "plasma frequency and Fermi velocity", "method": {"name": "r²SCAN", "program": "The DFT code and BoltzTraP2 26.3.1", "known_error": "In our tests on 28 metals, its plasma frequencies missed the measured ones by 13% in the median and were mostly too high, most of all in the magnets Fe and FeSn, at 1.7 and 2.6 times the measured."}, "notes": ["BoltzTraP2 interpolated the bands from 396 irreducible k-points. The sums over the Fermi surface are at 300 K, without spin–orbit coupling. The plasma frequency is Drude's, unscreened. All electrons are taken to have one mean free path λ, which isn't calculated. Correlations that make electrons heavier are left out."], "values": {"plasma_frequency_eV": 5.85, "rms_fermi_velocity_1e5_m_per_s": 8.02, "resistivity_times_mean_free_path_1e-16_ohm_m2": 12.2, "lowest_plasma_frequency_eV": 5.1, "highest_plasma_frequency_eV": 6.19, "resistivity_times_mean_free_path_along_best_axis_1e-16_ohm_m2": 10.8, "resistivity_times_mean_free_path_along_worst_axis_1e-16_ohm_m2": 16.4}, "structure": {"cell": {"a": 4.442, "c": 6.305}, "sites": [["Li", "2g", 0, 0.5, 0.2638], ["Mg", "1a", 0, 0, 0], ["Mg", "1b", 0.5, 0.5, 0], ["Mg", "1c", 0.5, 0.5, 0.5], ["Pt", "2g", 0, 0.5, 0.7371], ["Ga", "1d", 0, 0, 0.5]], "relaxed_in": "r²SCAN", "starting_structure": "a calculated one from the Open Quantum Materials Database"}, "ground_state": {"method": "r²SCAN", "program": "dft", "energy_above_hull_meV_per_atom": 0, "magnetic_order": "none"}, "notes_on_the_results": {"notes": ["The plasma frequency is 6.19 eV in the ab plane and 5.10 along c, with a root mean square of 5.85. On their own k-mesh, these sums have 0.32 states per eV and atom at the Fermi level.", "The resistivity times λ is 10.8 × 10⁻¹⁶ Ω m² in the ab plane and 16.4 along c, with a harmonic mean of 12.2."]}, "run_times": {"this_property": ["r²SCAN single point with band energies, 2 runs (8 atoms, 392 k-points): 22 s (bands at 72 k-points) and 26 s (bands at 168 k-points) on 4 vCPUs (Intel Xeon).", "r²SCAN single point with band energies, 3 runs (8 atoms, 392 k-points): from 13 s (bands at 320 k-points) to 19 s (bands at 396 k-points) on 16 vCPUs (Intel Xeon), summing to 47 s.", "BoltzTraP2, band interpolation and Boltzmann transport, 3 runs (8 atoms, 6 bands): from 10 s (396 irreducible k-points) to 12 s (168 irreducible k-points) on 4 vCPUs (Intel Xeon), summing to 33 s.", "Together these used 18 vCPU-minutes."]}}